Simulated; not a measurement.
{"formula": "SnGeSiO6", "space_group": "P312", "property": "relaxed structure and formation energy", "method": {"name": "r²SCAN", "program": "dft", "known_error": "On oxides and halides in our tests, it missed measured formation enthalpies by 0.07 eV per atom and volumes by 1% on average. Its competing phases and elements may have used any of our builds. Put on one zero, their energies agreed within 0.13 meV per atom in nine of ten, but about one magnetic run in fifty ended in another state."}, "notes": ["A learned potential took the relaxation's first steps, and DFT finished it. No distortion of lower symmetry was looked for, except any that an order of spins or orbitals brings, so the crystal may be unstable against one.", "The values with spin–orbit coupling rest on a further run, with no atom moved. All the others leave it out.", "The hull is built from a list of measured and predicted phases of these elements, in the same method. Most of those were relaxed by a learned potential and then loosely by DFT, which in a few left the potential's cell as it was.", "Our list of phases has no other structure of this formula, so none was compared.", "The gap in r²SCAN is typically 20 to 30% too narrow, by our tests."], "values": {"formation_energy_eV_per_atom": -2.173, "energy_above_hull_meV_per_atom": 63, "cohesive_energy_eV_per_atom": 5.38, "band_gap_eV": 3.07, "gap_is_direct": false, "least_direct_gap_eV": 3.15, "density_g_per_cm3": 6.06, "volume_Å3_per_atom": 9.6, "magnetic_order": "none", "formation_energy_with_spin_orbit_eV_per_atom": -2.17, "band_gap_with_spin_orbit_eV": 3.07, "least_direct_gap_with_spin_orbit_eV": 3.15, "dimensions_of_bonding": 3, "is_polar": false, "nearest_neighbours_Å": {"Si–O": 1.78, "Ge–O": 1.87, "Sn–O": 2.09}, "neighbours": {"Sn": "6 O at 2.09 Å [SnO₆ octahedron]", "Ge": "6 O at 1.87 Å [GeO₆ octahedron, angles 80 to 94°]", "Si": "6 O at 1.78 Å [SiO₆ octahedron, angles 85 to 92°]", "O": "1 Si at 1.78 Å, 1 Ge at 1.87 Å and 1 Sn at 2.09 Å"}, "shortest_distances_of_other_pairs_Å": {"Ge–Si": 2.75, "Sn–Ge": 3.52, "Sn–Si": 3.52}, "lowest_mixture_of_other_formulas": [{"formula": "GeO2", "space_group": "P4_2/mnm", "share_of_atoms": 0.333, "formation_energy_eV_per_atom": -1.818, "structure_is_from": "the Materials Project"}, {"formula": "SiO2", "space_group": "P3_221", "share_of_atoms": 0.333, "formation_energy_eV_per_atom": -3.021, "structure_is_from": "the Materials Project"}, {"formula": "SnO2", "space_group": "P4_2/mnm", "share_of_atoms": 0.333, "formation_energy_eV_per_atom": -1.869, "structure_is_from": "the Materials Project"}], "energy_above_that_mixture_meV_per_atom": 63}, "structure": {"cell": {"a": 4.762, "c": 4.398}, "sites": [["Sn", "1a", 0, 0, 0], ["Ge", "1d", "1/3", "2/3", 0.5], ["Si", "1f", "2/3", "1/3", 0.5], ["O", "6l", 0.3647, 0.0139, 0.7259]], "relaxed_in": "r²SCAN", "before_relaxation": {"source": "a calculated one from the Alexandria database", "space_group": "P312", "cell": {"a": 4.827, "c": 4.452}, "sites": [["Sn", "1a", 0, 0, 0], ["Ge", "1d", "1/3", "2/3", 0.5], ["Si", "1f", "2/3", "1/3", 0.5], ["O", "6l", 0.3664, 0.0147, 0.7259]]}}, "notes_on_the_results": {"notes": ["Through its 6 O, Sn shares corners with 6 Ge and 6 Si. Through its 6 O, Ge shares edges with 3 Si, and corners with 6 Sn. Through its 6 O, Si shares edges with 3 Ge, and corners with 6 Sn.", "The formation energy is relative to grey Sn, diamond Ge, diamond Si and O₂ molecules.", "No moments survive from a start with parallel spins.", "The band gap is indirect, from M to Γ. The least direct gap lies at Γ."]}, "run_times": {"relaxation_and_ground_state": ["The learned potential PET-MAD, first guess at the structure, which DFT may not use (9 atoms): 11 s on 4 vCPUs (AMD EPYC).", "r²SCAN single point, 3 runs (9 atoms): from 6 s (80 k-points) to 10 s (576 k-points) on 4 vCPUs (AMD EPYC), summing to 25 s.", "r²SCAN relaxation (9 atoms, 150 k-points, 5 steps): 9 s on 4 vCPUs (AMD EPYC).", "r²SCAN single point with band energies, 2 runs (9 atoms, 150 k-points): 8 s (bands at 20 k-points) and 12 s (bands at 95 k-points) on 4 vCPUs (AMD EPYC).", "r²SCAN+SOC single point with band energies (9 atoms, 80 k-points, bands at 8 k-points): 11 s on 4 vCPUs (AMD EPYC).", "Together these used 5.1 vCPU-minutes."]}}